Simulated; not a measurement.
{"material": "amorphous Sr₀.₈Hf₀.₂O₁.₂ on 4H-SiC", "family": "amorphous insulators on GaN and silicon carbide", "design": {"channel": "4H-SiC", "host": "Sr", "guest": "Hf", "share": 0.2, "nitrogen": 0}, "what": "one periodic stack of amorphous Sr₀.₈Hf₀.₂O₁.₂ and 4H-SiC(0001), with two interfaces", "formula": "Hf8Sr32C120H24O60Si120", "method": "Quenched from the melt with the learned potential PET-MAD, and partly relaxed in r²SCAN with the channel's inner planes held. The barriers use this stack's line-up, HSE06 edges for the channel, and dielectric-dependent PBE0 edges for the vibrating glass. The channel is two mirrored halves, whose backs are capped with hydrogen and face each other across a gap.", "check_against_measurements": {"summary": "Barriers for holes were compared with 18 photoemission values from three groups, mostly of simple oxides on GaN. A change of insulator within one group's values was 0.63 eV off, against 1.03 eV for predicting no change, but among the metal oxides alone it was hardly better than predicting no change. Barriers for electrons failed the same check (1.6 eV off, no better than no change), and oxynitrides, the interface's own dipole and the other properties are unchecked.", "properties": {"barrier for holes": {"bar": "missed, with an error in a change of 0.63 eV, where 0.5 was allowed and predicting no change gives 1.03", "least_change_taken_as_resolved": "0.65 eV"}}, "failed": {"barrier for electrons": "an error in a change of 1.63 eV, against a bar of 0.50 and 1.60 for predicting no change"}}, "known_limit": "Against 12 measured cases on GaN and SiC, ten of this method's conduction edges were within about 0.8 eV, as often high as low. MgO's was about 3 eV too low, and that of an oxide of Al and Ti 1.5 eV too high. So a change in the barrier for electrons between insulators was no better than predicting none.", "caveats": ["By our own rule, a cell is partly crystallised if its cations' strongest Bragg peak is over half a perfect crystal's. Glassy ones have 0.15 to 0.4 of it, and some lie between.", "The hybrid's gaps of these glasses can miss those of real films by about 2 eV either way. Silica's is 9.9 eV against a measured 8.9 (Afanas'ev and Stesmans, 2000), and MgO's barriers on GaN are 2.3 eV for holes and 0.1 for electrons, against a measured 1.2 and 2.8 (Supardan and colleagues, 2019)."], "quench_ps": 13.8, "partly_crystallised": false, "strongest_bragg_peak_of_the_cations": 0.34, "barriers_ev": {"electrons": 0.303, "holes": 1.374}, "r2scan_gap_at_one_k_point_ev": 0.912, "largest_force_left_ev_angstrom": 0.127, "structure_from_learned_potential": {"lattice_angstrom": [[9.228, 5.328, 0.0], [-9.228, 5.328, 0.0], [0.0, 0.0, 48.634]], "sites_fractional": [["Si", 0.0024, 0.5019, 0.5562], ["Si", 0.1663, 0.8348, 0.5653], ["Si", 0.0003, 0.0073, 0.5648], ["Si", 0.1713, 0.336, 0.5623], ["Si", 0.3352, 0.663, 0.5656], ["Si", 0.3348, 0.1693, 0.5651], ["Si", 0.5035, 0.5036, 0.5643], ["Si", 0.6693, 0.8418, 0.5641], ["Si", 0.4989, 0.0007, 0.565], ["Si", 0.6617, 0.3316, 0.5641], ["Si", 0.8378, 0.6718, 0.5658], ["Si", 0.8322, 0.1692, 0.5632], ["C", 0.1699, 0.6694, 0.5509], ["C", 0.3334, 0.0011, 0.5517], ["C", 0.1689, 0.1681, 0.5506], ["C", 0.3364, 0.5017, 0.5501], ["C", 0.4984, 0.8339, 0.5515], ["C", 0.4999, 0.3349, 0.5506], ["C", 0.6712, 0.6725, 0.5517], ["C", 0.8349, 0.0054, 0.5502], ["C", 0.6652, 0.1671, 0.5508], ["C", 0.8325, 0.5008, 0.5513], ["C", 0.0013, 0.8378, 0.5518], ["C", 0.0008, 0.3334, 0.5498], ["Si", 0.1683, 0.6681, 0.5114], ["Si", 0.3333, 0.0004, 0.5125], ["Si", 0.1676, 0.1665, 0.512], ["Si", 0.3346, 0.5006, 0.5118], ["Si", 0.4996, 0.8333, 0.5124], ["Si", 0.4992, 0.333, 0.5121], ["Si", 0.6677, 0.6682, 0.5126], ["Si", 0.8334, 0.0004, 0.5118], ["Si", 0.6655, 0.1658, 0.512], ["Si", 0.8322, 0.5002, 0.5114], ["Si", 0.0, 0.8347, 0.5126], ["Si", 0.9999, 0.3325, 0.5107], ["C", 0.1667, 0.5, 0.4989], ["C", 0.3333, 0.8333, 0.4989], ["C", 0.1667, 1.0, 0.4989], ["C", 0.3333, 0.3333, 0.4989], ["C", 0.5, 0.6667, 0.4989], ["C", 0.5, 0.1667, 0.4989], ["C", 0.6667, 0.5, 0.4989], ["C", 0.8333, 0.8333, 0.4989], ["C", 0.6667, 1.0, 0.4989], ["C", 0.8333, 0.3333, 0.4989], ["C", 0.0, 0.6667, 0.4989], ["C", 0.0, 0.1667, 0.4989], ["Si", 0.1667, 0.5, 0.4599], ["Si", 0.3333, 0.8333, 0.4599], ["Si", 0.1667, 1.0, 0.4599], ["Si", 0.3333, 0.3333, 0.4599], ["Si", 0.5, 0.6667, 0.4599], ["Si", 0.5, 0.1667, 0.4599], ["Si", 0.6667, 0.5, 0.4599], ["Si", 0.8333, 0.8333, 0.4599], ["Si", 0.6667, 1.0, 0.4599], ["Si", 0.8333, 0.3333, 0.4599], ["Si", 0.0, 0.6667, 0.4599], ["Si", 0.0, 0.1667, 0.4599], ["C", 0.1667, 0.6667, 0.447], ["C", 0.3333, 0.0, 0.447], ["C", 0.1667, 0.1667, 0.447], ["C", 0.3333, 0.5, 0.447], ["C", 0.5, 0.8333, 0.447], ["C", 0.5, 0.3333, 0.447], ["C", 0.6667, 0.6667, 0.447], ["C", 0.8333, 0.0, 0.447], ["C", 0.6667, 0.1667, 0.447], ["C", 0.8333, 0.5, 0.447], ["C", 0.0, 0.8333, 0.447], ["C", 0.0, 0.3333, 0.447], ["Si", 0.1667, 0.6667, 0.4082], ["Si", 0.3333, 0.0, 0.4082], ["Si", 0.1667, 0.1667, 0.4082], ["Si", 0.3333, 0.5, 0.4082], ["Si", 0.5, 0.8333, 0.4082], ["Si", 0.5, 0.3333, 0.4082], ["Si", 0.6667, 0.6667, 0.4082], ["Si", 0.8333, 0.0, 0.4082], ["Si", 0.6667, 0.1667, 0.4082], ["Si", 0.8333, 0.5, 0.4082], ["Si", 0.0, 0.8333, 0.4082], ["Si", 0.0, 0.3333, 0.4082], ["C", 1.0, 0.5, 0.3953], ["C", 0.1667, 0.8333, 0.3953], ["C", 0.0, 0.0, 0.3953], ["C", 0.1667, 0.3333, 0.3953], ["C", 0.3333, 0.6667, 0.3953], ["C", 0.3333, 0.1667, 0.3953], ["C", 0.5, 0.5, 0.3953], ["C", 0.6667, 0.8333, 0.3953], ["C", 0.5, 1.0, 0.3953], ["C", 0.6667, 0.3333, 0.3953], ["C", 0.8333, 0.6667, 0.3953], ["C", 0.8333, 0.1667, 0.3953], ["Si", 1.0, 0.5, 0.3564], ["Si", 0.1667, 0.8333, 0.3564], ["Si", 0.0, 0.0, 0.3564], ["Si", 0.1667, 0.3333, 0.3564], ["Si", 0.3333, 0.6667, 0.3564], ["Si", 0.3333, 0.1667, 0.3564], ["Si", 0.5, 0.5, 0.3564], ["Si", 0.6667, 0.8333, 0.3564], ["Si", 0.5, 1.0, 0.3564], ["Si", 0.6667, 0.3333, 0.3564], ["Si", 0.8333, 0.6667, 0.3564], ["Si", 0.8333, 0.1667, 0.3564], ["C", 0.1667, 0.6667, 0.3434], ["C", 0.3333, 0.0, 0.3434], ["C", 0.1667, 0.1667, 0.3434], ["C", 0.3333, 0.5, 0.3434], ["C", 0.5, 0.8333, 0.3434], ["C", 0.5, 0.3333, 0.3434], ["C", 0.6667, 0.6667, 0.3434], ["C", 0.8333, 0.0, 0.3434], ["C", 0.6667, 0.1667, 0.3434], ["C", 0.8333, 0.5, 0.3434], ["C", 0.0, 0.8333, 0.3434], ["C", 0.0, 0.3333, 0.3434], ["H", 0.1667, 0.6667, 0.3214], ["H", 0.3333, 0.0, 0.3214], ["H", 0.1667, 0.1667, 0.3214], ["H", 0.3333, 0.5, 0.3214], ["H", 0.5, 0.8333, 0.3214], ["H", 0.5, 0.3333, 0.3214], ["H", 0.6667, 0.6667, 0.3214], ["H", 0.8333, 0.0, 0.3214], ["H", 0.6667, 0.1667, 0.3214], ["H", 0.8333, 0.5, 0.3214], ["H", 0.0, 0.8333, 0.3214], ["H", 0.0, 0.3333, 0.3214], ["Si", 0.9989, 0.5058, 0.9983], ["Si", 0.1689, 0.835, 0.9991], ["Si", 0.9962, 0.0001, 0.9976], ["Si", 0.1707, 0.3322, 0.9968], ["Si", 0.3321, 0.6645, 0.9982], ["Si", 0.3378, 0.1643, 0.9993], ["Si", 0.5041, 0.4999, 0.9981], ["Si", 0.6657, 0.8386, 0.9994], ["Si", 0.4927, 0.9926, 0.9986], ["Si", 0.663, 0.3315, 0.008], ["Si", 0.8305, 0.6689, 0.0087], ["Si", 0.8365, 0.1694, 0.9976], ["C", 0.1658, 0.6669, 0.0124], ["C", 0.3326, 0.9984, 0.0136], ["C", 0.1666, 0.1636, 0.0114], ["C", 0.336, 0.4987, 0.0116], ["C", 0.4982, 0.8316, 0.013], ["C", 0.499, 0.3345, 0.014], ["C", 0.6647, 0.6697, 0.0133], ["C", 0.8338, 0.0033, 0.0124], ["C", 0.6662, 0.1651, 0.0117], ["C", 0.831, 0.5002, 0.0139], ["C", 0.9997, 0.8345, 0.0126], ["C", 0.0016, 0.337, 0.0109], ["Si", 0.1676, 0.6666, 0.0511], ["Si", 0.333, 0.999, 0.0516], ["Si", 0.1662, 0.1661, 0.0506], ["Si", 0.3333, 0.4995, 0.0506], ["Si", 0.4989, 0.8328, 0.0513], ["Si", 0.4984, 0.3333, 0.0527], ["Si", 0.665, 0.6676, 0.0525], ["Si", 0.8341, 0.0016, 0.0512], ["Si", 0.6664, 0.1651, 0.0519], ["Si", 0.8338, 0.4999, 0.0534], ["Si", 0.0011, 0.8351, 0.0523], ["Si", 0.0015, 0.3342, 0.0504], ["C", 0.1667, 0.5, 0.0646], ["C", 0.3333, 0.8333, 0.0646], ["C", 0.1667, 1.0, 0.0646], ["C", 0.3333, 0.3333, 0.0646], ["C", 0.5, 0.6667, 0.0646], ["C", 0.5, 0.1667, 0.0646], ["C", 0.6667, 0.5, 0.0646], ["C", 0.8333, 0.8333, 0.0646], ["C", 0.6667, 1.0, 0.0646], ["C", 0.8333, 0.3333, 0.0646], ["C", 0.0, 0.6667, 0.0646], ["C", 0.0, 0.1667, 0.0646], ["Si", 0.1667, 0.5, 0.1035], ["Si", 0.3333, 0.8333, 0.1035], ["Si", 0.1667, 1.0, 0.1035], ["Si", 0.3333, 0.3333, 0.1035], ["Si", 0.5, 0.6667, 0.1035], ["Si", 0.5, 0.1667, 0.1035], ["Si", 0.6667, 0.5, 0.1035], ["Si", 0.8333, 0.8333, 0.1035], ["Si", 0.6667, 1.0, 0.1035], ["Si", 0.8333, 0.3333, 0.1035], ["Si", 0.0, 0.6667, 0.1035], ["Si", 0.0, 0.1667, 0.1035], ["C", 0.1667, 0.6667, 0.1165], ["C", 0.3333, 0.0, 0.1165], ["C", 0.1667, 0.1667, 0.1165], ["C", 0.3333, 0.5, 0.1165], ["C", 0.5, 0.8333, 0.1165], ["C", 0.5, 0.3333, 0.1165], ["C", 0.6667, 0.6667, 0.1165], ["C", 0.8333, 0.0, 0.1165], ["C", 0.6667, 0.1667, 0.1165], ["C", 0.8333, 0.5, 0.1165], ["C", 0.0, 0.8333, 0.1165], ["C", 0.0, 0.3333, 0.1165], ["Si", 0.1667, 0.6667, 0.1553], ["Si", 0.3333, 0.0, 0.1553], ["Si", 0.1667, 0.1667, 0.1553], ["Si", 0.3333, 0.5, 0.1553], ["Si", 0.5, 0.8333, 0.1553], ["Si", 0.5, 0.3333, 0.1553], ["Si", 0.6667, 0.6667, 0.1553], ["Si", 0.8333, 0.0, 0.1553], ["Si", 0.6667, 0.1667, 0.1553], ["Si", 0.8333, 0.5, 0.1553], ["Si", 0.0, 0.8333, 0.1553], ["Si", 0.0, 0.3333, 0.1553], ["C", 1.0, 0.5, 0.1681], ["C", 0.1667, 0.8333, 0.1681], ["C", 0.0, 0.0, 0.1681], ["C", 0.1667, 0.3333, 0.1681], ["C", 0.3333, 0.6667, 0.1681], ["C", 0.3333, 0.1667, 0.1681], ["C", 0.5, 0.5, 0.1681], ["C", 0.6667, 0.8333, 0.1681], ["C", 0.5, 1.0, 0.1681], ["C", 0.6667, 0.3333, 0.1681], ["C", 0.8333, 0.6667, 0.1681], ["C", 0.8333, 0.1667, 0.1681], ["Si", 1.0, 0.5, 0.2071], ["Si", 0.1667, 0.8333, 0.2071], ["Si", 0.0, 0.0, 0.2071], ["Si", 0.1667, 0.3333, 0.2071], ["Si", 0.3333, 0.6667, 0.2071], ["Si", 0.3333, 0.1667, 0.2071], ["Si", 0.5, 0.5, 0.2071], ["Si", 0.6667, 0.8333, 0.2071], ["Si", 0.5, 1.0, 0.2071], ["Si", 0.6667, 0.3333, 0.2071], ["Si", 0.8333, 0.6667, 0.2071], ["Si", 0.8333, 0.1667, 0.2071], ["C", 0.1667, 0.6667, 0.2201], ["C", 0.3333, 0.0, 0.2201], ["C", 0.1667, 0.1667, 0.2201], ["C", 0.3333, 0.5, 0.2201], ["C", 0.5, 0.8333, 0.2201], ["C", 0.5, 0.3333, 0.2201], ["C", 0.6667, 0.6667, 0.2201], ["C", 0.8333, 0.0, 0.2201], ["C", 0.6667, 0.1667, 0.2201], ["C", 0.8333, 0.5, 0.2201], ["C", 0.0, 0.8333, 0.2201], ["C", 0.0, 0.3333, 0.2201], ["H", 0.1667, 0.6667, 0.2421], ["H", 0.3333, 0.0, 0.2421], ["H", 0.1667, 0.1667, 0.2421], ["H", 0.3333, 0.5, 0.2421], ["H", 0.5, 0.8333, 0.2421], ["H", 0.5, 0.3333, 0.2421], ["H", 0.6667, 0.6667, 0.2421], ["H", 0.8333, 0.0, 0.2421], ["H", 0.6667, 0.1667, 0.2421], ["H", 0.8333, 0.5, 0.2421], ["H", 0.0, 0.8333, 0.2421], ["H", 0.0, 0.3333, 0.2421], ["Sr", 0.6806, 0.6905, 0.6271], ["O", 0.9106, 0.3864, 0.7203], ["Sr", 0.7296, 0.354, 0.6841], ["O", 0.2959, 0.2577, 0.8455], ["O", 0.8178, 0.6374, 0.8564], ["O", 0.6498, 0.0128, 0.9159], ["Sr", 0.0217, 0.1227, 0.6895], ["O", 0.3291, 0.6632, 0.9652], ["O", 0.8466, 0.6629, 0.5989], ["O", 0.5379, 0.2571, 0.7156], ["Sr", 0.3401, 0.0063, 0.7017], ["Sr", 0.6941, 0.1681, 0.7412], ["O", 0.5286, 0.3773, 0.6524], ["O", 0.8295, 0.1652, 0.9641], ["Hf", 0.8012, 0.9927, 0.9352], ["Hf", 0.4994, 0.2136, 0.6288], ["O", 0.1653, 0.8239, 0.5982], ["O", 0.9606, 0.2468, 0.8414], ["O", 0.1422, 0.33, 0.7914], ["Sr", 0.3341, 0.4395, 0.631], ["O", 0.9897, 0.7988, 0.7822], ["Sr", 0.7705, 0.7955, 0.7561], ["O", 0.8388, 0.4019, 0.8994], ["Sr", 0.1278, 0.9714, 0.6316], ["O", 0.9691, 0.5198, 0.9663], ["O", 0.6587, 0.3299, 0.5973], ["Hf", 0.8977, 0.729, 0.6891], ["O", 0.1729, 0.3237, 0.9639], ["Sr", 0.3939, 0.5558, 0.8008], ["O", 0.2323, 0.5732, 0.9032], ["Sr", 0.6826, 0.0129, 0.8115], ["O", 0.1575, 0.1966, 0.6466], ["O", 0.6035, 0.1835, 0.8447], ["O", 0.5206, 0.6802, 0.7365], ["O", 0.9401, 0.5399, 0.8117], ["O", 0.8471, 0.0586, 0.6488], ["O", 0.0515, 0.3942, 0.6433], ["Sr", 0.4982, 0.6477, 0.9346], ["Sr", 0.7803, 0.178, 0.8786], ["O", 0.6686, 0.8397, 0.9664], ["Sr", 0.6199, 0.8597, 0.6944], ["O", 0.5449, 0.8471, 0.6479], ["O", 0.3275, 0.6484, 0.5984], ["O", 0.9679, 0.1294, 0.9089], ["O", 0.3414, 0.1714, 0.5988], ["O", 0.6813, 0.5952, 0.7986], ["Sr", 0.4723, 0.4431, 0.7066], ["O", 0.1882, 0.6105, 0.7626], ["O", 0.8414, 0.9047, 0.8228], ["O", 0.4629, 0.961, 0.7413], ["O", 0.5066, 0.0085, 0.599], ["Sr", 0.0995, 0.1042, 0.8151], ["Sr", 0.3171, 0.8014, 0.6313], ["Sr", 0.196, 0.388, 0.8687], ["Sr", 0.1158, 0.5162, 0.689], ["O", 0.5373, 0.5061, 0.966], ["O", 0.3735, 0.1776, 0.9673], ["Hf", 0.3827, 0.7516, 0.7449], ["Sr", 0.2039, 0.7656, 0.8042], ["Sr", 0.5959, 0.2023, 0.9402], ["Hf", 0.0148, 0.3883, 0.8117], ["Sr", 0.344, 0.0794, 0.8637], ["Sr", 0.0422, 0.6294, 0.8724], ["Sr", 0.6789, 0.3656, 0.8092], ["Sr", 0.9434, 0.573, 0.7565], ["O", 0.8273, 0.0302, 0.7283], ["O", 0.4646, 0.8037, 0.7904], ["O", 0.678, 0.8689, 0.5972], ["O", 0.1601, 0.335, 0.5951], ["Sr", 0.2044, 0.1436, 0.9343], ["O", 0.8381, 0.1817, 0.597], ["O", 0.9794, 0.9834, 0.9642], ["O", 0.9333, 0.596, 0.6663], ["O", 0.6709, 0.1947, 0.644], ["O", 0.101, 0.873, 0.8377], ["O", 0.821, 0.2621, 0.7868], ["Sr", 0.929, 0.8872, 0.878], ["O", 0.0985, 0.8359, 0.9044], ["O", 0.7207, 0.7204, 0.6763], ["O", 0.5074, 0.5068, 0.5971], ["Hf", 0.6713, 0.0184, 0.626], ["O", 0.1947, 0.5495, 0.8313], ["Sr", 0.891, 0.4718, 0.6206], ["Sr", 0.3048, 0.8212, 0.9318], ["Hf", 0.0114, 0.2092, 0.6245], ["O", 0.0715, 0.9231, 0.688], ["O", 0.3184, 0.7455, 0.7046], ["Sr", 0.9318, 0.7323, 0.9424], ["O", 0.1588, 0.8418, 0.9664], ["O", 0.8282, 0.6517, 0.7255], ["O", 0.4419, 0.2139, 0.9049], ["O", 0.364, 0.0372, 0.6507], ["O", 0.9989, 0.028, 0.5979], ["O", 0.2142, 0.3581, 0.7076], ["Hf", 0.8734, 0.7323, 0.8178], ["Sr", 0.0387, 0.3985, 0.934], ["O", 0.7709, 0.8061, 0.9176], ["Sr", 0.0584, 0.3112, 0.7455], ["Sr", 0.6413, 0.4117, 0.8792], ["O", 0.4878, 0.9876, 0.9661]]}, "structure_after_r2scan": {"lattice_angstrom": [[9.228, 5.328, 0.0], [-9.228, 5.328, 0.0], [0.0, 0.0, 48.634]], "sites_fractional": [["Si", 0.0023, 0.5014, 0.5549], ["Si", 0.1665, 0.8329, 0.5648], ["Si", 0.9993, 0.0056, 0.5645], ["Si", 0.1706, 0.3343, 0.5621], ["Si", 0.335, 0.6612, 0.565], ["Si", 0.3336, 0.1675, 0.5644], ["Si", 0.5028, 0.5016, 0.5642], ["Si", 0.6683, 0.8401, 0.5642], ["Si", 0.4985, 0.9994, 0.5647], ["Si", 0.6604, 0.3293, 0.5638], ["Si", 0.838, 0.6702, 0.5659], ["Si", 0.8311, 0.1676, 0.5632], ["C", 0.1698, 0.668, 0.5505], ["C", 0.3332, 0.9999, 0.5514], ["C", 0.1677, 0.1667, 0.5504], ["C", 0.3357, 0.4997, 0.5501], ["C", 0.4981, 0.8327, 0.5514], ["C", 0.4993, 0.3338, 0.5504], ["C", 0.6708, 0.671, 0.552], ["C", 0.834, 0.0038, 0.5503], ["C", 0.665, 0.1659, 0.5507], ["C", 0.8321, 0.4992, 0.5515], ["C", 0.0011, 0.8364, 0.5518], ["C", 0.0001, 0.3327, 0.55], ["Si", 0.1684, 0.6678, 0.5111], ["Si", 0.3332, 0.0002, 0.5125], ["Si", 0.1676, 0.1663, 0.512], ["Si", 0.3347, 0.5001, 0.5119], ["Si", 0.4996, 0.833, 0.5125], ["Si", 0.499, 0.3327, 0.512], ["Si", 0.6678, 0.6683, 0.5127], ["Si", 0.833, 0.0002, 0.5119], ["Si", 0.6653, 0.1654, 0.512], ["Si", 0.8321, 0.4999, 0.5113], ["Si", 1.0, 0.8347, 0.5127], ["Si", 0.9998, 0.3322, 0.5107], ["C", 0.1667, 0.5, 0.4989], ["C", 0.3333, 0.8333, 0.4989], ["C", 0.1667, 1.0, 0.4989], ["C", 0.3333, 0.3333, 0.4989], ["C", 0.5, 0.6667, 0.4989], ["C", 0.5, 0.1667, 0.4989], ["C", 0.6667, 0.5, 0.4989], ["C", 0.8333, 0.8333, 0.4989], ["C", 0.6667, 1.0, 0.4989], ["C", 0.8333, 0.3333, 0.4989], ["C", 0.0, 0.6667, 0.4989], ["C", 0.0, 0.1667, 0.4989], ["Si", 0.1667, 0.5, 0.4599], ["Si", 0.3333, 0.8333, 0.4599], ["Si", 0.1667, 1.0, 0.4599], ["Si", 0.3333, 0.3333, 0.4599], ["Si", 0.5, 0.6667, 0.4599], ["Si", 0.5, 0.1667, 0.4599], ["Si", 0.6667, 0.5, 0.4599], ["Si", 0.8333, 0.8333, 0.4599], ["Si", 0.6667, 1.0, 0.4599], ["Si", 0.8333, 0.3333, 0.4599], ["Si", 0.0, 0.6667, 0.4599], ["Si", 0.0, 0.1667, 0.4599], ["C", 0.1667, 0.6667, 0.447], ["C", 0.3333, 0.0, 0.447], ["C", 0.1667, 0.1667, 0.447], ["C", 0.3333, 0.5, 0.447], ["C", 0.5, 0.8333, 0.447], ["C", 0.5, 0.3333, 0.447], ["C", 0.6667, 0.6667, 0.447], ["C", 0.8333, 0.0, 0.447], ["C", 0.6667, 0.1667, 0.447], ["C", 0.8333, 0.5, 0.447], ["C", 0.0, 0.8333, 0.447], ["C", 0.0, 0.3333, 0.447], ["Si", 0.1667, 0.6667, 0.4082], ["Si", 0.3333, 0.0, 0.4082], ["Si", 0.1667, 0.1667, 0.4082], ["Si", 0.3333, 0.5, 0.4082], ["Si", 0.5, 0.8333, 0.4082], ["Si", 0.5, 0.3333, 0.4082], ["Si", 0.6667, 0.6667, 0.4082], ["Si", 0.8333, 0.0, 0.4082], ["Si", 0.6667, 0.1667, 0.4082], ["Si", 0.8333, 0.5, 0.4082], ["Si", 0.0, 0.8333, 0.4082], ["Si", 0.0, 0.3333, 0.4082], ["C", 1.0, 0.5, 0.3953], ["C", 0.1667, 0.8333, 0.3953], ["C", 0.0, 0.0, 0.3953], ["C", 0.1667, 0.3333, 0.3953], ["C", 0.3333, 0.6667, 0.3953], ["C", 0.3333, 0.1667, 0.3953], ["C", 0.5, 0.5, 0.3953], ["C", 0.6667, 0.8333, 0.3953], ["C", 0.5, 1.0, 0.3953], ["C", 0.6667, 0.3333, 0.3953], ["C", 0.8333, 0.6667, 0.3953], ["C", 0.8333, 0.1667, 0.3953], ["Si", 1.0, 0.5, 0.3564], ["Si", 0.1667, 0.8333, 0.3564], ["Si", 0.0, 0.0, 0.3564], ["Si", 0.1667, 0.3333, 0.3564], ["Si", 0.3333, 0.6667, 0.3564], ["Si", 0.3333, 0.1667, 0.3564], ["Si", 0.5, 0.5, 0.3564], ["Si", 0.6667, 0.8333, 0.3564], ["Si", 0.5, 1.0, 0.3564], ["Si", 0.6667, 0.3333, 0.3564], ["Si", 0.8333, 0.6667, 0.3564], ["Si", 0.8333, 0.1667, 0.3564], ["C", 0.1667, 0.6667, 0.3434], ["C", 0.3333, 0.0, 0.3434], ["C", 0.1667, 0.1667, 0.3434], ["C", 0.3333, 0.5, 0.3434], ["C", 0.5, 0.8333, 0.3434], ["C", 0.5, 0.3333, 0.3434], ["C", 0.6667, 0.6667, 0.3434], ["C", 0.8333, 0.0, 0.3434], ["C", 0.6667, 0.1667, 0.3434], ["C", 0.8333, 0.5, 0.3434], ["C", 0.0, 0.8333, 0.3434], ["C", 0.0, 0.3333, 0.3434], ["H", 0.1667, 0.6667, 0.3214], ["H", 0.3333, 0.0, 0.3214], ["H", 0.1667, 0.1667, 0.3214], ["H", 0.3333, 0.5, 0.3214], ["H", 0.5, 0.8333, 0.3214], ["H", 0.5, 0.3333, 0.3214], ["H", 0.6667, 0.6667, 0.3214], ["H", 0.8333, 0.0, 0.3214], ["H", 0.6667, 0.1667, 0.3214], ["H", 0.8333, 0.5, 0.3214], ["H", 0.0, 0.8333, 0.3214], ["H", 0.0, 0.3333, 0.3214], ["Si", 0.9993, 0.5042, 0.9984], ["Si", 0.1696, 0.8341, 0.9995], ["Si", 0.9957, 0.9981, 0.9976], ["Si", 0.1706, 0.3312, 0.9968], ["Si", 0.3314, 0.663, 0.9985], ["Si", 0.3383, 0.163, 0.9992], ["Si", 0.5043, 0.4981, 0.998], ["Si", 0.6651, 0.8356, 0.9995], ["Si", 0.4918, 0.9903, 0.9988], ["Si", 0.6628, 0.3307, 0.0083], ["Si", 0.83, 0.667, 0.0089], ["Si", 0.8357, 0.1663, 0.9973], ["C", 0.1657, 0.6657, 0.0125], ["C", 0.3328, 0.9976, 0.0137], ["C", 0.1666, 0.1625, 0.0111], ["C", 0.3358, 0.4974, 0.0114], ["C", 0.4981, 0.8298, 0.0129], ["C", 0.4987, 0.3331, 0.014], ["C", 0.6643, 0.6675, 0.0133], ["C", 0.8332, 0.0011, 0.0123], ["C", 0.666, 0.1639, 0.0112], ["C", 0.8314, 0.4989, 0.0141], ["C", 0.9994, 0.833, 0.0125], ["C", 0.0011, 0.3349, 0.0105], ["Si", 0.1676, 0.6663, 0.0511], ["Si", 0.3329, 0.9986, 0.0516], ["Si", 0.1661, 0.1657, 0.0504], ["Si", 0.3335, 0.4992, 0.0505], ["Si", 0.4988, 0.8324, 0.0512], ["Si", 0.4982, 0.3331, 0.0526], ["Si", 0.665, 0.6672, 0.0525], ["Si", 0.8341, 0.0013, 0.051], ["Si", 0.6661, 0.165, 0.0519], ["Si", 0.8338, 0.4997, 0.0536], ["Si", 0.0008, 0.8346, 0.0523], ["Si", 0.0015, 0.3337, 0.0502], ["C", 0.1667, 0.5, 0.0646], ["C", 0.3333, 0.8333, 0.0646], ["C", 0.1667, 1.0, 0.0646], ["C", 0.3333, 0.3333, 0.0646], ["C", 0.5, 0.6667, 0.0646], ["C", 0.5, 0.1667, 0.0646], ["C", 0.6667, 0.5, 0.0646], ["C", 0.8333, 0.8333, 0.0646], ["C", 0.6667, 1.0, 0.0646], ["C", 0.8333, 0.3333, 0.0646], ["C", 0.0, 0.6667, 0.0646], ["C", 0.0, 0.1667, 0.0646], ["Si", 0.1667, 0.5, 0.1035], ["Si", 0.3333, 0.8333, 0.1035], ["Si", 0.1667, 1.0, 0.1035], ["Si", 0.3333, 0.3333, 0.1035], ["Si", 0.5, 0.6667, 0.1035], ["Si", 0.5, 0.1667, 0.1035], ["Si", 0.6667, 0.5, 0.1035], ["Si", 0.8333, 0.8333, 0.1035], ["Si", 0.6667, 1.0, 0.1035], ["Si", 0.8333, 0.3333, 0.1035], ["Si", 0.0, 0.6667, 0.1035], ["Si", 0.0, 0.1667, 0.1035], ["C", 0.1667, 0.6667, 0.1165], ["C", 0.3333, 0.0, 0.1165], ["C", 0.1667, 0.1667, 0.1165], ["C", 0.3333, 0.5, 0.1165], ["C", 0.5, 0.8333, 0.1165], ["C", 0.5, 0.3333, 0.1165], ["C", 0.6667, 0.6667, 0.1165], ["C", 0.8333, 0.0, 0.1165], ["C", 0.6667, 0.1667, 0.1165], ["C", 0.8333, 0.5, 0.1165], ["C", 0.0, 0.8333, 0.1165], ["C", 0.0, 0.3333, 0.1165], ["Si", 0.1667, 0.6667, 0.1553], ["Si", 0.3333, 0.0, 0.1553], ["Si", 0.1667, 0.1667, 0.1553], ["Si", 0.3333, 0.5, 0.1553], ["Si", 0.5, 0.8333, 0.1553], ["Si", 0.5, 0.3333, 0.1553], ["Si", 0.6667, 0.6667, 0.1553], ["Si", 0.8333, 0.0, 0.1553], ["Si", 0.6667, 0.1667, 0.1553], ["Si", 0.8333, 0.5, 0.1553], ["Si", 0.0, 0.8333, 0.1553], ["Si", 0.0, 0.3333, 0.1553], ["C", 1.0, 0.5, 0.1681], ["C", 0.1667, 0.8333, 0.1681], ["C", 0.0, 0.0, 0.1681], ["C", 0.1667, 0.3333, 0.1681], ["C", 0.3333, 0.6667, 0.1681], ["C", 0.3333, 0.1667, 0.1681], ["C", 0.5, 0.5, 0.1681], ["C", 0.6667, 0.8333, 0.1681], ["C", 0.5, 1.0, 0.1681], ["C", 0.6667, 0.3333, 0.1681], ["C", 0.8333, 0.6667, 0.1681], ["C", 0.8333, 0.1667, 0.1681], ["Si", 1.0, 0.5, 0.2071], ["Si", 0.1667, 0.8333, 0.2071], ["Si", 0.0, 0.0, 0.2071], ["Si", 0.1667, 0.3333, 0.2071], ["Si", 0.3333, 0.6667, 0.2071], ["Si", 0.3333, 0.1667, 0.2071], ["Si", 0.5, 0.5, 0.2071], ["Si", 0.6667, 0.8333, 0.2071], ["Si", 0.5, 1.0, 0.2071], ["Si", 0.6667, 0.3333, 0.2071], ["Si", 0.8333, 0.6667, 0.2071], ["Si", 0.8333, 0.1667, 0.2071], ["C", 0.1667, 0.6667, 0.2201], ["C", 0.3333, 0.0, 0.2201], ["C", 0.1667, 0.1667, 0.2201], ["C", 0.3333, 0.5, 0.2201], ["C", 0.5, 0.8333, 0.2201], ["C", 0.5, 0.3333, 0.2201], ["C", 0.6667, 0.6667, 0.2201], ["C", 0.8333, 0.0, 0.2201], ["C", 0.6667, 0.1667, 0.2201], ["C", 0.8333, 0.5, 0.2201], ["C", 0.0, 0.8333, 0.2201], ["C", 0.0, 0.3333, 0.2201], ["H", 0.1667, 0.6667, 0.2421], ["H", 0.3333, 0.0, 0.2421], ["H", 0.1667, 0.1667, 0.2421], ["H", 0.3333, 0.5, 0.2421], ["H", 0.5, 0.8333, 0.2421], ["H", 0.5, 0.3333, 0.2421], ["H", 0.6667, 0.6667, 0.2421], ["H", 0.8333, 0.0, 0.2421], ["H", 0.6667, 0.1667, 0.2421], ["H", 0.8333, 0.5, 0.2421], ["H", 0.0, 0.8333, 0.2421], ["H", 0.0, 0.3333, 0.2421], ["Sr", 0.6818, 0.6887, 0.6267], ["O", 0.8564, 0.3358, 0.7238], ["Sr", 0.6912, 0.3307, 0.6862], ["O", 0.2505, 0.197, 0.847], ["O", 0.797, 0.5835, 0.8544], ["O", 0.6429, 0.9946, 0.9164], ["Sr", 0.0298, 0.0911, 0.6886], ["O", 0.325, 0.6592, 0.9655], ["O", 0.8476, 0.6594, 0.599], ["O", 0.4879, 0.2269, 0.7185], ["Sr", 0.3311, 0.9732, 0.6971], ["Sr", 0.6306, 0.1643, 0.7477], ["O", 0.5149, 0.3618, 0.6528], ["O", 0.8272, 0.1575, 0.9637], ["Hf", 0.7985, 0.9788, 0.9351], ["Hf", 0.4939, 0.2062, 0.6276], ["O", 0.1666, 0.8171, 0.5976], ["O", 0.9565, 0.276, 0.8465], ["O", 0.1188, 0.29, 0.7906], ["Sr", 0.3309, 0.4375, 0.6301], ["O", 0.0065, 0.8047, 0.7844], ["Sr", 0.7649, 0.764, 0.7556], ["O", 0.8221, 0.3904, 0.9051], ["Sr", 0.1251, 0.9623, 0.6295], ["O", 0.9679, 0.5174, 0.9664], ["O", 0.6543, 0.3258, 0.597], ["Hf", 0.8974, 0.7071, 0.6887], ["O", 0.1734, 0.3229, 0.9638], ["Sr", 0.3588, 0.5246, 0.7891], ["O", 0.2253, 0.5587, 0.9023], ["Sr", 0.6701, 0.9952, 0.8126], ["O", 0.1579, 0.1903, 0.6462], ["O", 0.5824, 0.1184, 0.8428], ["O", 0.4857, 0.6324, 0.739], ["O", 0.9567, 0.5355, 0.8117], ["O", 0.8436, 0.0532, 0.6494], ["O", 0.0557, 0.3919, 0.6426], ["Sr", 0.4888, 0.6432, 0.9352], ["Sr", 0.764, 0.1699, 0.8799], ["O", 0.6671, 0.831, 0.9664], ["Sr", 0.6574, 0.8849, 0.6933], ["O", 0.5413, 0.8465, 0.6489], ["O", 0.3272, 0.6443, 0.5978], ["O", 0.963, 0.1134, 0.9093], ["O", 0.3373, 0.1675, 0.5981], ["O", 0.7074, 0.5731, 0.795], ["Sr", 0.4229, 0.4083, 0.7082], ["O", 0.1931, 0.6002, 0.7647], ["O", 0.8461, 0.8825, 0.8258], ["O", 0.5109, 0.9403, 0.7259], ["O", 0.5062, 0.0069, 0.5988], ["Sr", 0.0975, 0.0621, 0.8104], ["Sr", 0.3085, 0.7847, 0.6314], ["Sr", 0.2021, 0.3772, 0.866], ["Sr", 0.0765, 0.4714, 0.6914], ["O", 0.5378, 0.5034, 0.9657], ["O", 0.3753, 0.1763, 0.9672], ["Hf", 0.3788, 0.7396, 0.7419], ["Sr", 0.2137, 0.752, 0.8052], ["Sr", 0.599, 0.1948, 0.9407], ["Hf", 0.0143, 0.3758, 0.8116], ["Sr", 0.3481, 0.0641, 0.8659], ["Sr", 0.0401, 0.6141, 0.8728], ["Sr", 0.6958, 0.3646, 0.8206], ["Sr", 0.9399, 0.5505, 0.7583], ["O", 0.8552, 0.9867, 0.728], ["O", 0.4621, 0.8255, 0.7832], ["O", 0.6752, 0.8659, 0.5974], ["O", 0.1568, 0.3294, 0.595], ["Sr", 0.2056, 0.1479, 0.9349], ["O", 0.8366, 0.1801, 0.5973], ["O", 0.9785, 0.9797, 0.9641], ["O", 0.9049, 0.553, 0.668], ["O", 0.668, 0.1924, 0.644], ["O", 0.0895, 0.8306, 0.8409], ["O", 0.8142, 0.2469, 0.7895], ["Sr", 0.9442, 0.8941, 0.8773], ["O", 0.0974, 0.8234, 0.905], ["O", 0.7335, 0.72, 0.6756], ["O", 0.5073, 0.5041, 0.5971], ["Hf", 0.6666, 0.0141, 0.6259], ["O", 0.2137, 0.5333, 0.827], ["Sr", 0.8803, 0.4544, 0.6217], ["Sr", 0.3021, 0.8161, 0.9324], ["Hf", 0.0099, 0.2029, 0.6246], ["O", 0.0768, 0.8927, 0.6824], ["O", 0.2616, 0.7079, 0.7071], ["Sr", 0.9379, 0.7314, 0.9435], ["O", 0.1616, 0.8426, 0.9668], ["O", 0.8387, 0.637, 0.7258], ["O", 0.4512, 0.2233, 0.9048], ["O", 0.3611, 0.0262, 0.6486], ["O", 0.9954, 0.0243, 0.5977], ["O", 0.1721, 0.3197, 0.7108], ["Hf", 0.8818, 0.7131, 0.8183], ["Sr", 0.0312, 0.3885, 0.934], ["O", 0.7682, 0.7889, 0.9165], ["Sr", 0.9877, 0.2303, 0.7466], ["Sr", 0.6553, 0.4618, 0.8939], ["O", 0.4851, 0.9814, 0.9662]]}, "definitions": "The barrier for holes is the channel's valence edge less the insulator's, and that for electrons is the insulator's conduction edge less the channel's. By our own rule, the glass's valence edge passes over one filled level for every 20 anions, which in oxides usually puts it 0.2 to 0.7 eV under the highest, and with nitrogen can put it further. Its conduction edge passes over up to as many empty levels that are spread over fewer than ten atoms.", "run_times": ["r²SCAN and HSE06 on the channel's crystal (8 atoms): 8 s on 16 vCPUs (Intel Xeon).", "melt, quench and vibrations of the glass with PET-MAD, 6 runs (99 atoms): 2,639 to 2,759 s each on 4 vCPUs (AMD EPYC).", "r²SCAN relaxation of the glass in the DFT code, 6 runs (99 atoms): 403 to 711 s each on 16 vCPUs (AMD EPYC).", "levels of the glass in the DFT code, once with HSE06 and twice with dielectric-dependent PBE0, 6 runs (99 atoms): 349 to 619 s each on 16 vCPUs (AMD EPYC).", "melt and quench of the insulator on the channel with PET-MAD, 10 runs (268 atoms): 705 to 1,721 s each on 16 vCPUs (AMD EPYC, Intel Xeon).", "r²SCAN relaxation of the stack in the DFT code, 10 runs (364 atoms): 323 to 505 s each on 16 vCPUs (AMD EPYC, Intel Xeon)."]}